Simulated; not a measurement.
{"property": "adsorption energy", "adsorbate": "SiCl4", "adsorbate_name": "silicon tetrachloride", "adsorbate_formula": "Cl4Si", "surface": "a free monolayer of WS₂", "series": ["Adsorption of the chlorosilanes on a free monolayer of WS₂, changing the number of Cl", "Adsorption of the methylchlorosilanes on a free monolayer of WS₂, changing the number of Cl", "Adsorption of the compounds SiX4 on a free monolayer of WS₂, changing the ligands", "Adsorption of the compounds MCl4 on a free monolayer of WS₂, changing the central atom M", "Adsorption of SiCl4 on layered materials, changing the material"], "definition": "The energy of the slab with one adsorbate, less those of the relaxed clean slab and the free adsorbate, so that a negative one means binding. It has no zero-point, thermal or spin–orbit term.", "method": "Plane-wave PAW DFT, with a dipole correction and Gaussian smearing of 0.01 eV, extrapolated to none. r²SCAN+rVV10 relaxed the slabs at a cutoff of 570 eV with a shifted 2×2 mesh. rev-vdW-DF2, RPBE-D3, HSE06-D3 and ωB97M-V are self-consistent single points on those structures, at 510 eV (570 for ωB97M-V). D3 is the dftd3 library's, with zero damping for RPBE and Becke–Johnson damping for HSE06. The free adsorbate is in a box, at Γ. The DFT code's cutoffs are the middle of a smooth edge, and its single points have its search for lower electronic states. The slab's runs have no spin, and that with the adsorbate was tested for a magnetic state.", "slab": "The sheet has the bulk crystal's lattice, and one atom is held so that it can't drift. Its cell has 32 S and 16 W, and one adsorbate on one side, which is 0.72 per nm².", "search": "The learned potential PET-MAD with D3 and another learned potential proposed poses from 208 starts and 48 further moves. DFT took a few steps in 10 trials, and went on to relax 4. The search was for the whole molecule, and didn't look for its reactions, whose products may lie much lower. Starts were put in contact, so a barrier may lie between the gas and a structure here.", "known_errors": "Against 9 measured energies of hydrocarbons, N₂ and CO on graphite or graphene, r²SCAN+rVV10 passed our check. It missed them by 0.01 eV on average (3% of their mean), and changes between like cases by 0.02 eV (7%). The other methods' errors in the energies were 6% in rev-vdW-DF2 and 6% in RPBE-D3. None of those adsorbates had Cl or Si, so this case counts as unchecked. In 76 adsorptions of molecules on silicon and, less often, its oxide and nitride, mostly weak ones, the mean differences from our values corrected to CCSD(T) were 8% (0.05 eV) for r²SCAN+rVV10, 10% for rev-vdW-DF2, 12% for ωB97M-V, 15% for RPBE-D3 and 17% for HSE06-D3. In 70 random cases, two searches that were at least as thorough as this one differed by over 0.05 eV in five (by up to 1.2 eV, or about 50%), and in a sixth only one of them found a minimum with the molecule whole. So a lower structure is missed in a few per cent or more. In 25 cases, 1.3 to 2 times the area moved the energy by 0.02 eV on average (1%), and 0.19 at most. In 27 cases on nine crystalline faces, a slab half as thick again moved it by 0.01 eV on average (1%) and 0.08 at most, but on rutile TiO₂(110) the thickness moved it by up to 0.3 eV (12%).", "adsorption_energy_eV": {"r²SCAN+rVV10": -0.38, "rev-vdW-DF2": -0.37, "RPBE-D3": -0.44, "HSE06-D3": -0.65, "ωB97M-V": -0.48}, "agreement": "The 5 functionals agree on the sign. They span 0.28 eV, or 74% of r²SCAN+rVV10's value.", "in_r²SCAN+rVV10": {"geometry": {"about": "A bond here is a distance within 0.4 Å of the sum of two covalent radii, or 0.3 Å with H.", "binding": "No atom of it is within bonding distance of the surface, and it has no ordinary hydrogen bond.", "pair_that_comes_nearest_to_a_bond_ang": {"adsorbate Cl to surface S": 3.67}, "height_of_its_lowest_Cl_over_the_outermost_S_ang": 3.26, "its_most_changed_bonds_free_and_adsorbed_ang": {"Si–Cl": [[2.022, 2.024], [2.022, 2.023], [2.022, 2.023], [2.022, 2.021]]}, "largest_move_in_the_slab_but_for_H_ang": {"S": 0.0}, "shortest_distance_to_its_periodic_images_ang": 9.38}, "parts_of_the_energy_eV": {"straining_the_slab": 0.0, "straining_the_adsorbate": 0.0, "joining_the_two_in_those_shapes": -0.38}, "rVV10's_term_within_the_whole_eV": -0.3, "bader_charges_e": {"net_on_the_adsorbate's_atoms": -0.01}, "dipole_of_the_free_adsorbate_debye": 0.0, "shift_of_the_vacuum_level_on_adsorption_eV": -0.05, "vibrations": {"about": "Harmonic and unscaled. The slab is fixed. Modes against the surface are rough, and those under 100 cm⁻¹ aren't listed.", "free_per_cm": [614, 611, 611, 416, 218, 218, 218, 145, 145], "adsorbed_per_cm": [614, 604, 604, 415, 218, 218, 217, 147, 147], "change_of_zero_point_energy_on_adsorption_eV": 0.01}, "structure": {"about": "In Å, from the slab's nearest atom, with z along the outward normal.", "cell_ang": [[12.682, 0.0, 0.0], [-6.341, 10.983, 0.0], [0.0, 0.0, 24.0]], "adsorbate": ["Si 3.11 1.80 3.95", "Cl 3.09 1.79 5.97", "Cl 1.46 0.85 3.26", "Cl 3.12 3.71 3.29", "Cl 4.77 0.85 3.29"], "nearest_atoms_of_the_slab": ["S 0.00 0.00 0.00", "S 3.17 5.49 0.00", "S 6.34 0.00 0.00", "S 3.17 0.00 0.00", "S 1.58 2.75 0.00", "S 4.76 2.75 0.00", "W 1.59 0.92 -1.56", "W 3.17 3.66 -1.56", "W 4.76 0.92 -1.56", "S -1.58 2.75 0.00"]}}, "orbital_levels_from_the_vacuum_eV": {"about": "A thin slab's edges differ from a thick crystal's, and may be those of either face. An empty level within 1.2 eV of the vacuum is left out.", "r²SCAN+rVV10": {"clean_slab_over_the_whole_zone": {"highest_filled": -5.95, "lowest_empty": -3.98}, "free_adsorbate": {"highest_filled": -8.47, "lowest_empty": -1.39}, "clean_slab_on_the_mesh": {"highest_filled": -6.01, "lowest_empty": -3.9}, "with_the_adsorbate_on_the_mesh": {"highest_filled": -5.95, "lowest_empty": -3.85, "shares_of_those_on_the_adsorbate": [0.01, 0.0]}}, "HSE06": {"clean_slab_over_the_whole_zone": {"highest_filled": -6.12, "lowest_empty": -3.79}, "free_adsorbate": {"highest_filled": -9.15, "lowest_empty": -1.26}, "clean_slab_on_the_mesh": {"highest_filled": -6.19, "lowest_empty": -3.69}, "with_the_adsorbate_on_the_mesh": {"highest_filled": -6.16, "lowest_empty": -3.66, "shares_of_those_on_the_adsorbate": [0.0, 0.0]}}}, "runs_below": "They are those on the slab with its adsorbate, and any that ran out of memory. The references' had like inputs, and are left out with their warnings. The first steps were stopped after six on purpose, which the DFT code can call a failure.", "run_times": ["relaxations with a learned potential, and not DFT (53 atoms): 15 s on one shared H100.", "search for poses with the learned potential PET-MAD-S 1.6.0 and D3 (53 atoms): 294 s on 16 vCPUs (Intel Xeon).", "r²SCAN+rVV10 first steps from several poses in the DFT code, 3 runs (53 atoms): 326 to 401 s each on 8 vCPUs (AMD EPYC).", "r²SCAN+rVV10 relaxation, 3 runs (53 atoms): 63 to 154 s each on 8 vCPUs (Intel Xeon).", "r²SCAN+rVV10 forces at displaced structures, for vibrations, in the DFT code (53 atoms): 948 s on 8 vCPUs (AMD EPYC).", "r²SCAN+rVV10 single point, 2 runs (53 atoms): 224 to 375 s each on 8 vCPUs (AMD EPYC).", "rev-vdW-DF2 and RPBE single points (53 atoms): 47 s on 8 vCPUs (AMD EPYC).", "HSE06 single point (53 atoms): 15 s on one H200.", "ωB97M-V single point (53 atoms): 34 s on one H200."]}